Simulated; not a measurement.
{"formula": "Sc4SbS2", "space_group": "Cmcm", "property": "electron–phonon coupling and superconductivity", "method": {"name": "An attempt at harmonic phonons and their coupling to the electrons by linear response in r²SCAN, without spin–orbit coupling, and then at the isotropic Eliashberg equations, with an assumed μ* of 0.13, the conventional value (arXiv:cond-mat/9604124), which we take at the phonons' root mean square energy", "program": "dft", "known_error": "In our tests, several metals that have been made had an imaginary phonon in PBEsol, and of the 48 that didn't, three had one in r²SCAN."}, "notes": ["The DFT code relaxed the crystal again in r²SCAN, where its volume is the same. Linear response gave its harmonic phonons and their coupling to the electrons, on a mesh that stands for a supercell 11 Å wide. The electrons' smearing of 0.4 eV, with which the phonons were calculated, can hide a weak charge-density wave. For the sums over the Fermi surface, the phonons and their coupling were interpolated onto a much denser mesh."], "caution": "Some of these results are doubtful; see the notes after them.", "structure": {"cell": {"a": 3.814, "b": 12.123, "c": 12.359}, "sites": [["Sc", "4a", 0, 0, 0], ["Sc", "4c", 0, 0.4298, 0.25], ["Sc", "8f", 0, 0.2629, 0.6164], ["Sb", "4c", 0, 0.1079, 0.25], ["S", "8f", 0, 0.367, 0.0582]], "relaxed_in": "r²SCAN", "starting_structure": "a calculated one from the Open Quantum Materials Database"}, "values": {"electron_phonon_coupling_lambda": null, "superconducting_temperature_K": null}, "ground_state": {"method": "r²SCAN", "program": "dft", "energy_above_hull_meV_per_atom": 16, "magnetic_order": "none"}, "notes_on_the_results": {"notes": ["No value is given. In r²SCAN it has an imaginary harmonic phonon, of 2.4i meV at q = (0, 1, 0) in the reciprocal axes of the cell that is given, but the energy's curvature along that mode is only −0.065 eV/Å². That is small enough to be an error of the meshes or the functional. In that phonon, Sc has 94% of the atoms' mean square displacement. That displacement is 89% along c and 11% along b. Of the mean square motion between Sc and its nearest neighbours (S), nearly all is across the bonds. There were 2 runs, in which the phonons' mesh, the k-points and the Fermi surface's mesh stood for supercells of the following widths. At 11, 34 and 90 Å, some phonons came out imaginary between the calculated wavevectors, and λ was 0.29. At 17, 33 and 100 Å, a calculated phonon was imaginary, at 2.4i meV. No larger mesh was tried, by our limits on a calculation's memory and time. The last run that gave numbers is the one at 11, 34 and 90 Å.", "The run's numbers follow all the same. They may be far off.", "Coupling: λ = 0.29, with 0.34 states per eV per atom at r²SCAN's Fermi level. The density of states is averaged over much less than 0.1 eV, and a mean over that range differs from it. The phonons that couple have a logarithmic mean of 13.1 meV and a root mean square of 20.3 meV, so λ⟨ω²⟩ = 121 meV². That product goes inversely as the mass of the atoms that move, so it weighs light atoms most, and compares the strength of scattering only between crystals of like masses. The highest phonon is 49.1 meV.", "Phonons under 12.2 meV give half of λ. By wavevector, the 37% of the zone that couples most strongly gives half. The three lowest of the 42 branches give 36%. By the atoms that move, Sc gives 0.19, Sb gives 0.06 and S gives 0.04.", "Transition: the isotropic Eliashberg equations give none down to 0.1 K with an assumed repulsion of μ* = 0.13, or even 0.10.", "The coupling makes the electrons 1 + λ = 1.29 times as heavy, and with that their heat capacity over the temperature is γ = 7.26 mJ/(mol K²) per formula unit. The bands alone give a plasma energy of E = 2.1 eV and a Fermi speed of v = 0.32 × 10⁶ m/s, in the mean over directions. With no isotropic transition, no gap, penetration depth or coherence length is given.", "With an eighth of the points on the mesh for the Fermi surface, λ comes out 3% higher. The full mesh's density of states is within 3% of the converged one. These numbers are from the run at 11, 34 and 90 Å. At q = (0, 0, 0.5), q = (0, 1, 0.5) and q = (0.5, 0.5, 0) in the reciprocal axes of the cell that is given, where a distortion would double the primitive cell, the phonons are merely interpolated, so an instability there could be missed. The usual correction of the interpolated phonons, from a finer mesh of k-points, couldn't be had, so they are interpolated plainly, which can put λ a fifth or more off."]}, "run_times": {"this_property": ["r²SCAN single point, 2 runs (14 atoms): 6 s (40 k-points) and 26 s (324 k-points) on 4 vCPUs.", "r²SCAN relaxation (14 atoms, 180 k-points, 2 steps): 27 s on 4 vCPUs (Intel Xeon 6975P-C).", "r²SCAN DFPT electron–phonon coupling with its ground state, Boltzmann resistivity and Eliashberg equations (14 atoms, 135 k-points, 5-point q-mesh, 2,560-point fine k- and q-mesh): 96 min on 60 vCPUs (Intel Xeon).", "r²SCAN DFPT electron–phonon coupling with its ground state, Boltzmann resistivity and Eliashberg equations, stopped early after an imaginary phonon (14 atoms, 96 k-points, 12-point q-mesh): 66 min on 60 vCPUs (Intel Xeon).", "Together these used 162 vCPU-hours."]}}